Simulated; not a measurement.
{"formula": "Mg2RuRhAs2", "space_group": "Ibam", "property": "orbital make-up of the electronic states", "method": {"name": "r²SCAN, with Löwdin's projections of the states", "program": "our DFT code", "known_error": "In our tests on 61 crystals, our DFT code and VASP agreed within 0.05 eV on a centre and 1 point on a share nine times in ten, but another choice of orbitals often changes a share by 10 to 60% of itself, and typically moves a centre by 0.1 eV, or by 0.3 for an early metal's d and 0.7 for a metal's p."}, "notes": ["Our DFT code projects the states on free atoms' orbitals, made orthogonal by Löwdin's method, and our own script averages over energy, so counts and shares are approximate.", "A shell's centre is the mean energy of the middle 80% of its filled states, over all its element's atoms, and its marks are the means around their 10% and 90% points. Its count includes its share of the bonds, so a formally empty shell has one too.", "Energies are from the Fermi level, and states are counted down to −12 eV, or −17 for As 4s and As 4p. A shell may have gaps between its marks, so its centre is a mean and needn't be a level. Weight in a distant band can pull a mark far out, and the centre too.", "Densities of states are of both spins, and are converged to about 5%, except beside narrow peaks and in dips. Those at the Fermi level are averaged over about 0.1 eV, so beside a steep edge they take in its tail.", "The rest of the states lies in shells that aren't named, such as most elements' outer s, or in no orbital, as between the atoms. Most metals' empty p shells aren't projected on, so their neighbours' counts and shares take in part of that weight."], "values": {"filled_shells": {"Ru 4d": {"electrons_per_atom": 7.5, "centre_eV": -2.85, "lower_mark_eV": -5.5, "upper_mark_eV": -0.8}, "Rh 4d": {"electrons_per_atom": 8.4, "centre_eV": -3.14, "lower_mark_eV": -5.4, "upper_mark_eV": -1.4}, "As 4s": {"electrons_per_atom": 1.7, "centre_eV": -12.27, "lower_mark_eV": -12.9, "upper_mark_eV": -7.5}, "As 4p": {"electrons_per_atom": 4.0, "centre_eV": -4.59, "lower_mark_eV": -6.5, "upper_mark_eV": -1.5}}, "states_at_the_fermi_level_per_eV_per_atom": 0.43, "mean_states_per_eV_per_atom_in_ranges_from_the_fermi_level": {"−1.5 to 0 eV": 0.4, "−0.3 to 0 eV": 0.43, "0 to 0.3 eV": 0.57, "0 to 1.5 eV": 0.52}, "shares_at_the_fermi_level_percent": {"Ru 4d": 33, "As 4p": 28, "Rh 4d": 15, "As 4s": 3, "the rest": 21}, "states_at_the_fermi_level_per_eV_per_atom_of_its_element": {"Ru 4d": 0.84, "Rh 4d": 0.4, "As 4s": 0.039, "As 4p": 0.36}}, "structure": {"cell": {"a": 5.786, "b": 12.12, "c": 5.789}, "sites": [["Mg", "8j", 0.2397, 0.345, 0], ["Ru", "4a", 0, 0, 0.25], ["Rh", "4b", 0.5, 0, 0.25], ["As", "8j", 0.2368, 0.1223, 0]], "relaxed_in": "r²SCAN", "starting_structure": "a calculated one from the Alexandria database"}, "ground_state": {"method": "r²SCAN", "program": "our DFT code", "energy_above_hull_meV_per_atom": 83, "magnetic_order": "none"}, "notes_on_the_results": {"notes": ["Within 1.5 eV of the Fermi level the density of states, per eV and atom and averaged over about 0.1 eV, is highest (0.68) at +0.25 eV. Within 1.5 eV of the Fermi level it is lowest (0.16) at −1.20 eV."]}, "run_times": {"this_property": ["Our DFT code, r²SCAN single point with density of states (12 atoms, 7×7×7 k-mesh, 13×13×13 k-mesh for the density of states): 37 s on 16 vCPUs (AMD EPYC)."]}}